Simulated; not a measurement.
{"formula": "Li4Ca3Si2N6", "space_group": "C2/m", "property": "refractive index and optical absorption", "method": {"name": "r²SCAN by independent particles, moved to HSE06's gap, without excitons, local fields, phonons or spin–orbit coupling", "program": "dft", "known_error": "In our tests on 54 crystals with direct gaps over 1.2 eV, it missed the refractive index measured below the gap by 3% on average, while Abbe numbers were about a quarter too high, and absorption near the edge was often only half the measured."}, "notes": ["The onsets share the error of HSE06's gap. In our tests on 150 semiconductors to which it gave 1 to 4 eV, HSE06 missed the measured gap by 0.3 eV on average, and was up to about 1 eV too narrow in ionic ones.", "Coordinates of k are in the reciprocal axes of the conventional cell.", "The remaining notes are on the crystal's structure and ground state.", "The gap in r²SCAN is typically 20 to 30% too narrow, by our tests."], "values": {"refractive_index_at_long_wavelengths": 2.09, "electronic_permittivity": 4.38, "refractive_index_at_589_nm": 2.16, "refractive_index_at_589_nm_by_polarisation": {"nearly perpendicular to the ab plane": 2.12, "at 9° from a": 2.17, "along b": 2.19}, "birefringence_at_long_wavelengths": 0.05, "birefringence_at_589_nm": 0.072, "abbe_number": 24, "onset_of_direct_absorption_at_1_per_μm_eV": 3.61, "onset_above_band_gap_eV": 0.09, "onset_of_direct_absorption_at_10_per_μm_eV": 4.61, "direct_absorption_at_589_nm_per_μm": 0, "efficiency_of_an_ideal_solar_cell_0.5_μm_thick_by_direct_absorption_percent": 0.8}, "structure": {"cell": {"a": 5.775, "b": 9.679, "c": 5.958, "beta": 90.55}, "sites": [["Li", "8j", 0.1394, 0.3244, 0.8744], ["Ca", "2a", 0, 0, 0], ["Ca", "4h", 0, 0.1855, 0.5], ["Si", "4i", 0.3818, 0, 0.6693], ["N", "4i", 0.3071, 0, 0.3676], ["N", "8j", 0.2146, 0.3506, 0.2093]], "relaxed_in": "r²SCAN", "starting_structure": "a calculated one from the Materials Project"}, "ground_state": {"method": "r²SCAN", "program": "dft", "energy_above_hull_meV_per_atom": 0, "magnetic_order": "none"}, "notes_on_the_results": {"notes": ["Every transition is moved up by 0.77 eV, which makes the least direct gap 3.60 eV, as in HSE06. The band gap in HSE06 is 3.52 eV, and without phonons nothing is absorbed between the two.", "The transition across r²SCAN's least direct gap, at the zone-boundary point k = (0, 1, 0), is allowed: its Kane energy 2|p|²/m is 1.53 eV, as a mean over polarisations.", "Some polarisation reaches 1 per μm at 3.60 eV, and at 4.65 eV all of them do, a spread of 1.05 eV. The first polarisation lies along b and the last at 37° from a, 90° apart.", "Up to 11 eV, the mean ε₂, smoothed, has a peak of 6.0 at 7.4 eV."]}, "run_times": {"this_property": ["HSE06 single point with band energies (15 atoms, 63 k-points, bands at 5 k-points): 18 s on 16 vCPUs (AMD EPYC).", "r²SCAN single point with independent-particle optics, 2 runs (15 atoms, 90 k-points): 14 s (1 k-point for the optics, 38 empty bands) and 2.4 min (55 empty bands) on 4 vCPUs (AMD EPYC).", "Together these used 15 vCPU-minutes."]}}